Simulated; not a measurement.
{"formula": "Ca2ZrTiSi2O10", "space_group": "P-1", "property": "point defect", "of": {"defect": "Nb on Ti's site"}, "method": {"name": "HSE06 supercell at one k-point, with the atoms held where r²SCAN left them after a search in PBEsol, and corrected for its size", "program": "VASP 6.6.1, with our DFT code for the band gap and the permittivities, and pydefect 0.10.1 for the correction"}, "notes": ["Charges from +1 to −1 were calculated, in a supercell of 80 atoms whose images lie 10.2 Å apart. There, at one mean-value k-point, away from Γ, VASP relaxed ten defect structures with PBEsol, and then, with r²SCAN, the best at each charge that the defect held. A relaxation stops, often at its first step in the second functional, once it is predicted to gain under 4 meV more in the first or 8 meV in the second, and that gain is counted. One that runs out of steps may have up to 50 meV left. The size correction (after Kumagai and Oba) uses a static permittivity of 12 to 28 by axis.", "Only the nearest neighbours are listed, so longer bonds may be left out.", "In such a compound of Ti, HSE06's gap may be too wide as well as too narrow, and the levels' depths err with it.", "The remaining notes are on the crystal's structure and ground state.", "In a wide-gap oxide of Ti, V, Nb, Ta, Mo or W, the gap in r²SCAN is typically 0 to 15% below the measured edge of absorption, by our tests."], "caution": "Some of these results are doubtful; see the notes after them.", "structure": {"cell": {"a": 5.415, "b": 5.583, "c": 7.252, "alpha": 104.26, "beta": 102.65, "gamma": 106.41}, "sites": [["Ca", "2i", 0.3373, 0.6684, 0.7041], ["Zr", "1a", 0, 0, 0], ["Ti", "1b", 0, 0, 0.5], ["Si", "2i", 0.323, 0.6858, 0.2556], ["O", "2i", 0.0876, 0.9294, 0.7379], ["O", "2i", 0.0943, 0.6815, 0.3733], ["O", "2i", 0.2724, 0.3915, 0.1113], ["O", "2i", 0.323, 0.8888, 0.1289], ["O", "2i", 0.3894, 0.2396, 0.5691]], "relaxed_in": "r²SCAN", "starting_structure": "a calculated one from the Materials Project"}, "values": {"host_band_gap_eV": 5.01, "stable_charges": [1, 0], "transition_levels": [{"charges": "+1/0", "above_valence_band_eV": 3.79, "below_conduction_band_eV": 1.22}]}, "ground_state": {"method": "r²SCAN", "program": "our DFT code", "energy_above_hull_meV_per_atom": 10, "magnetic_order": "none"}, "notes_on_the_results": {"notes": ["VASP then ran HSE06 on two of the defect's structures and on the perfect cell, with the atoms held. Those are the states that were stable in r²SCAN or might become so, with any other spin that lay lowest in PBEsol but that neither of the two could hold, and the hybrid hasn't tested any other charge. The valence-band top is the perfect cell's highest level, moved by r²SCAN's step from its k-point to the true top, and the gap of 5.0 eV is HSE06's by our DFT code.", "As the Fermi level rises through the gap, the defect's charge goes from +1 to 0. (+1/0) lies 3.79 eV above the valence-band top and 1.22 eV below the conduction-band bottom. No negative state was found to be stable in the gap.", "Counting from the valence-band top, the study from r²SCAN's energies, in the same gap, has (+1/0) at 3.94 eV.", "At a charge of +1, it has 6 O at 1.91 to 2.06 Å, where Ti had 6 O at 1.85 to 2.04 Å. At a charge of 0, with one unpaired electron and 89% of the atoms' spin on one Nb, it has 6 O at 1.93 to 2.15 Å, where Ti had 6 O at 1.85 to 2.04 Å.", "Where Nb has a partly filled d or f shell, its levels are less sure, since its structures and spins come from semilocal functionals, and a hybrid too can misplace such a shell. At a charge of −1 the extra electrons spread widely from each of the search's usual starting structures that settled in PBEsol, whose conduction band lies too low. A DX centre isn't ruled out."], "on_the_method": {"known_error": "Twenty donors' levels were 0.13 eV from measured ones on average, but the eight deeper than 0.1 eV were 0.3 off and the worst 1.2."}}, "run_times": {"this_property": ["Our DFT code, r²SCAN single point (16 atoms, 60 k-points): 15 s on 4 vCPUs (Intel Xeon).", "Our DFT code, HSE06 single point with band energies (16 atoms, 36 k-points, bands at 2 k-points): 55 s on 16 vCPUs (AMD EPYC).", "Our DFT code, r²SCAN single point with band energies (16 atoms, 120 k-points, bands at 4 k-points): 9 s on 16 vCPUs (AMD EPYC).", "Our DFT code, r²SCAN DFPT Γ-point phonons, permittivity and Born charges with their ground state (16 atoms, 60 k-points, further k-points of its own for the field's response): 39 s on 16 vCPUs (AMD EPYC).", "pydefect, finite-size charge corrections, 11 runs: 2 to 3 s each on 4 vCPUs, summing to 24 s.", "Its runs, timed or not, include those on the perfect crystal, and the semilocal search for the defect's structures."]}}